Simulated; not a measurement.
{"fragment": "CH3C(CH3)O", "formula": "C3H6O", "face": "Pt(111)", "about": "Part of a network of reactions for the thermal atomic layer deposition of Pt on itself. The slab was cut from the crystal at rev-vdW-DF2's lattice (a = 3.954 Å), and is 6.8 Å thick, with its lowest 50% of atoms held. In rev-vdW-DF2's tests of this slab with Cl, CO and an adatom, a finer k-mesh than the energies' moved an energy of adsorption by up to 0.02 eV (1.5%), a wider cell (where the site was the same) by 0.03 eV (1.7%), and more held layers by 0.04 eV (2.7%), where the percentages are of those energies' mean size.", "method": "Plane-wave PAW DFT. rev-vdW-DF2 made the structures and vibrations, from starts that learned potentials proposed, and r²SCAN+rVV10, optB88-vdW and RPBE are single points on those structures. optB88-vdW is close kin to rev-vdW-DF2, so their agreement shows little, and RPBE has no dispersion, so it binds large fragments too weakly. A star marks what is adsorbed. Each fragment is alone in its cell on a clean face, where a film that grows is crowded and rough. Energies are electronic, with no zero-point energy unless they say so. The slab is Pt76, with its lowest 38 atoms held, in a cell of 1.29 nm² by 25 Å, with a dipole correction. Its k-mesh is 2×2 shifted for structures and 3×3 shifted for energies, which are extrapolated from a Gaussian smearing of 0.2 eV. Each energy had a search for lower electronic states. rev-vdW-DF2's also tested for a magnet, and the other methods have spin only where it found one. Free molecules and solids were relaxed in rev-vdW-DF2 too, in cells and meshes of their own, and each method has one cutoff for them and the slab. Atoms count as bonded within 1.22 times the sum of their covalent radii plus 0.1 Å, and hollows of different stacking aren't told apart. Wavenumbers are with the slab held still, so by the reduced mass the stretch of a bond to one of its atoms is too low, by up to about half where that atom is much the lighter.", "search": "The learned potential PET-MAD relaxed 112 starts, which were made by docking it at random sites. It then tried 64 changes to the lowest. Another learned potential relaxed 144 more starts. DFT relaxed 5 of the proposed structures.", "known_errors": ["Against 9 binding energies of H, O and small molecules on Ru, Rh and Ir, derived from measurements, the mean absolute error was 0.33 eV (29% of the mean size) in rev-vdW-DF2, 0.49 (43%) in r²SCAN+rVV10, 0.33 (29%) in optB88-vdW and 0.29 (25%) in RPBE. In rev-vdW-DF2, all of them were too strong. RPBE's error is mostly that of NH₃ and two alkanes, which it binds too weakly or not at all. In rev-vdW-DF2, 7 differences between them of over 0.2 eV (0.61 on average) were 25% off, and 100% had the right sign. So rev-vdW-DF2 missed our pass mark (0.2 eV and 25%, with differences under 50% off and 85% right in sign). Trends between faces are barely tested. No measured case had a halogen, a precursor or a large ligand, or was on Mo or a compound.", "A random 75 early fragments were searched again, about three times as hard and from another seed. In rev-vdW-DF2 that found a state over 0.1 eV lower (3% of a mean formation energy) in 6 of them, by at most 0.8 eV. The larger ones among them had had about 50 to 65 starts on PET-MAD, where later ones have 112."], "adsorption_energy_eV": {"reaction": "CH3C(CH3)O(g) → CH3C(CH3)O*", "rev-vdW-DF2": -0.67, "r²SCAN+rVV10": -0.88, "optB88-vdW": -0.72, "RPBE": 0.15, "range": "1.03 eV, 170% of their mean size (0.21 eV without RPBE)", "signs": "differ, but only by RPBE's"}, "formation_energy_eV": {"reaction": "3 CH4(g) + H2O(g) → CH3C(CH3)O* + 4 H2(g)", "rev-vdW-DF2": 2.19, "r²SCAN+rVV10": 2.35, "optB88-vdW": 2.09, "RPBE": 3.33, "range": "1.24 eV, 50% of their mean size (0.26 eV without RPBE)", "signs": "agree"}, "desorption": {"about": "Whole, by detailed balance with an ideal gas, assuming that every collision sticks with no barrier, on 15 sites a nm². It may react sooner. The adsorbate's atoms vibrate harmonically on a rigid slab, with imaginary modes and those under 50 cm⁻¹ raised to that, which understates the entropy of what is loosely bound.", "°C": [200, 300, 400], "rev-vdW-DF2_zero_point_change_on_adsorbing_eV": 0.03, "free_energy_of_adsorption_at_10_Pa_eV": {"rev-vdW-DF2": [0.58, 0.83, 1.08], "r²SCAN+rVV10": [0.37, 0.62, 0.87], "optB88-vdW": [0.53, 0.78, 1.03]}, "log10_rate_constant_per_s": {"rev-vdW-DF2": [10.2, 11.3, 12.0], "r²SCAN+rVV10": [8.0, 9.5, 10.5], "optB88-vdW": [9.7, 10.9, 11.7], "range": [2.2, 1.8, 1.5]}, "unbound_at_this_structure_or_too_weakly_bound_for_a_rate_in": ["RPBE"]}, "in_rev-vdW-DF2": {"bonded": "O to 1 Pt", "bonds_to_the_slab_Å": {"O10–Pt(s)": [2.18]}, "own_bonds_Å": {"C1–C5": 1.5, "C5–C6": 1.49, "C5–O10": 1.24}, "bader_charge_e": 0.11, "bader_charges_e": {"C1": 0.01, "C5": 0.88, "C6": -0.03, "O10": -1.06}, "work_function_eV": {"clean": 5.95, "with_it": 4.65}, "d_band_centre_of_the_bonded_atoms_when_clean_eV": -2.18, "largest_move_of_a_slab_atom_Å": 0.09, "wavenumbers_cm-1": "14 38 51 125 133 157 159 205 399 480 557 802 846 932 1033 1057 1217 1300 1334 1386 1401 1409 1418 1589 2833 2872 2944 2998 3043 3069", "poses_and_their_eV_above_it_on_the_structures_mesh": [["O to 1 Pt", 0.0], ["C to 1 Pt; O to 2 Pt", 0.21], ["C to 1 Pt; O to 1 Pt", 0.25]], "structure_Å": "C1 0.00 0.00 4.58; H2 0.98 -0.06 5.08; H3 -0.63 0.66 5.20; H4 -0.44 -1.00 4.50; C5 0.18 0.61 3.22; C6 0.77 1.97 3.12; H7 0.07 2.63 2.55; H8 1.69 1.92 2.49; H9 1.00 2.42 4.09; O10 -0.17 -0.06 2.24; Pt(s) -0.06 0.29 0.09"}, "run_times": ["a search for a fragment's poses with the learned potential PET-MAD (86 atoms): 1,120 s on 16 vCPUs (Intel Xeon).", "relaxations with a learned potential, and not DFT (86 atoms): 32 s on one shared H100.", "rev-vdW-DF2 relaxation of a slab, 6 runs (76 to 86 atoms): 85 to 423 s each on 16 vCPUs (AMD EPYC, Intel Xeon).", "rev-vdW-DF2 single point on a slab, with a search for lower electronic states, 3 runs (76 to 86 atoms): 26 to 587 s each on 16 vCPUs (AMD EPYC, Intel Xeon).", "r²SCAN+rVV10 single point on a slab, with a search for lower electronic states, 2 runs (76 to 86 atoms): 201 to 359 s each on 16 vCPUs (AMD EPYC).", "optB88-vdW single point on a slab, with a search for lower electronic states, 2 runs (76 to 86 atoms): 85 to 106 s each on 16 vCPUs (AMD EPYC, Intel Xeon).", "RPBE single point on a slab, with a search for lower electronic states, 2 runs (76 to 86 atoms): 88 to 140 s each on 16 vCPUs (Intel Xeon).", "rev-vdW-DF2 force constants of an adsorbate by finite differences in the DFT code, 2 runs (86 atoms): 782 to 1,276 s each on 16 vCPUs (AMD EPYC, Intel Xeon)."]}